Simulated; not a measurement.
{"material": "amorphous Ta₅₆Hf₂₃Al₁₅Ti₆ oxide", "family": "optical oxide films and glasses", "design": {"base": "Ta", "second": "Al", "second_percent": 15, "third": "Hf", "third_percent": 23, "fourth": "Ti", "fourth_percent": 6}, "nominal_atomic_percent": {"Al": 4.68, "Hf": 7.18, "O": 68.8, "Ta": 17.47, "Ti": 1.87}, "method": "One cell of this glass, which learned potentials quenched from the melt and DFT then relaxed. One cell's values scatter about the glass's. Springs kept the hot anions from pairing. So fast a quench leaves more disorder than a real glass has, and the composition may really crystallise or unmix. VASP then calculated the cells in r²SCAN+rVV10 at one k-point, without spin. A cell counts as relaxed if no force is over 0.15 eV/Å. A learned potential proposes how the ions follow a strain or a field, and directions in which it slides are pinned. That can leave one cell's modulus a fifth too high. The moduli are Voigt's averages, an upper bound. Neighbours are counted within 1.32 times the cation's usual distance to its three nearest anions, and their means are over the cations. The mean bond length averages each kind of bond's median. The formation energy is from the elements' crystals and molecules, whose runs had their own cutoff and k-meshes, with no correction. The electrons' responses are plain r²SCAN's. The spectrum is of independent electrons on a finer mesh, with the empty bands raised by HSE06's shift. Tauc's line is fitted where α is 30,000 to 200,000 per cm, and no gap is given where it ends well below the cells' lowest transitions. The index is at 633 nm, from ε∞ in a finite field, with that spectrum's dispersion.", "check_against_measurements": {"summary": "Against measurements on dense films and bulk glasses of oxides and oxynitrides, this method's mean error, and its root-mean-square error in a change, were: density 1% low and 5% (45 cases); Young's modulus 18% low and 21% (29 cases); index 1% high and 3% (34 cases); dielectric constant κ 3% low and 37% (76 cases); Tauc gap 13% low and 23% (31 cases, and 1 with no value). Over amorphous materials of all sorts, they were 1% high and 2% for 50 bond lengths, and 1% high and 13% for 53 coordination numbers. No formation energy or thermal conductivity was compared.", "properties": {"density": {"bar": "met", "least_change_taken_as_resolved": "12%"}, "Young's modulus": {"bar": "missed, with an error in a change of 21% (23% among films), against a bar of 11% and 64% for predicting no change", "least_change_taken_as_resolved": "26%"}, "refractive index": {"bar": "missed, with an error in a change of 4.1% among films, against a bar of 3.5% and 19% for predicting no change", "least_change_taken_as_resolved": "7%"}, "dielectric constant κ": {"bar": "missed, with an error in a change of 37% (45% among films), against a bar of 15% and 90% for predicting no change", "least_change_taken_as_resolved": "57%"}, "Tauc gap": {"bar": "missed, with an error in a change of 23%, against a bar of 9% and 39% for predicting no change", "least_change_taken_as_resolved": "26%"}, "mean bond length": {"bar": "missed, with an error in a change of 2.7% among films, against a bar of 2% and 22% for predicting no change", "least_change_taken_as_resolved": "4%"}, "mean coordination number": {"bar": "missed, with an error in a change of 13% (15% among films), against a bar of 10% and 69% for predicting no change", "least_change_taken_as_resolved": "17%"}}}, "atoms_in_the_cell": {"Al": 4, "Hf": 7, "O": 69, "Ta": 18, "Ti": 2}, "density_g_per_cm3": 7.076, "youngs_modulus_gpa": 92.075, "mean_coordination": 5.516, "mean_bond_length_angstrom": 1.967, "formation_energy_ev_per_atom": -3.176, "static_dielectric_constant": 13.578, "refractive_index": 2.003, "tauc_gap_ev": 4.598, "bulk_modulus_gpa": 63.559, "shear_modulus_gpa": 36.58, "electronic_dielectric_constant": 3.87, "hse06_gap_between_levels_at_gamma_ev": 4.642, "failures": [], "structure_from_the_learned_potential": {"cubic_cell_side_angstrom": 11.259, "positions_angstrom": {"Al": [[9.755, 3.922, 2.902], [3.215, 7.255, 9.228], [5.499, 11.039, 6.812], [9.894, 6.361, 1.087]], "Hf": [[5.865, 8.701, 10.546], [3.14, 9.453, 2.16], [0.046, 2.163, 7.969], [5.769, 3.872, 2.798], [7.685, 4.778, 5.167], [9.993, 9.789, 4.871], [4.774, 0.551, 0.774]], "O": [[10.302, 8.024, 0.713], [5.94, 5.15, 4.304], [10.357, 5.617, 2.623], [3.111, 7.304, 1.958], [8.186, 1.272, 10.706], [0.242, 9.435, 9.523], [11.247, 10.911, 3.577], [8.184, 5.892, 0.927], [6.027, 10.714, 10.512], [3.664, 3.253, 8.864], [10.899, 8.089, 4.038], [1.904, 4.335, 1.327], [6.277, 4.365, 6.818], [9.804, 3.731, 8.526], [11.07, 2.691, 3.179], [4.127, 6.938, 5.228], [6.68, 0.41, 1.703], [7.317, 8.872, 0.824], [1.853, 7.663, 8.222], [5.113, 5.104, 1.071], [3.151, 0.492, 10.806], [2.253, 2.828, 4.16], [0.887, 3.745, 6.938], [1.461, 5.523, 4.696], [8.618, 8.846, 6.201], [9.721, 7.863, 8.674], [4.2, 6.235, 8.177], [8.269, 4.26, 10.173], [7.114, 2.35, 8.29], [6.129, 6.729, 10.675], [5.359, 1.848, 10.424], [9.609, 1.107, 7.908], [8.628, 9.625, 3.289], [8.793, 6.395, 4.828], [9.008, 1.169, 2.528], [10.512, 11.12, 0.686], [7.166, 11.134, 7.881], [9.066, 0.253, 5.34], [6.429, 0.902, 5.751], [3.343, 9.132, 4.086], [5.759, 10.356, 3.892], [2.913, 6.153, 10.617], [3.717, 4.685, 3.037], [3.686, 0.218, 2.603], [4.024, 0.201, 5.735], [5.258, 2.389, 3.884], [0.288, 2.663, 10.016], [1.361, 1.45, 1.568], [4.132, 2.51, 1.495], [10.765, 5.446, 11.055], [8.002, 3.835, 3.408], [0.069, 1.634, 5.874], [4.817, 9.643, 1.173], [3.693, 4.265, 6.23], [1.8, 1.145, 8.308], [1.549, 9.486, 0.98], [10.296, 4.322, 4.799], [9.611, 3.17, 1.054], [6.155, 4.57, 9.293], [5.536, 9.286, 6.395], [4.049, 8.583, 9.894], [6.94, 8.481, 8.8], [4.75, 0.466, 8.286], [6.23, 8.049, 3.404], [8.399, 3.167, 6.349], [0.057, 9.603, 6.513], [10.996, 6.881, 6.514], [8.078, 5.901, 7.385], [6.86, 3.302, 1.099]], "Ta": [[8.175, 1.196, 6.622], [7.872, 4.089, 8.208], [3.394, 1.376, 9.184], [8.196, 7.808, 7.654], [5.008, 8.62, 4.75], [6.737, 0.879, 9.527], [0.6, 3.21, 5.183], [10.192, 3.783, 10.57], [7.013, 9.621, 2.466], [11.211, 9.494, 0.084], [10.673, 6.389, 4.696], [4.712, 4.525, 7.912], [0.184, 8.304, 7.796], [10.866, 0.9, 2.334], [3.326, 5.335, 4.786], [3.269, 5.707, 1.086], [6.8, 5.134, 11.216], [2.456, 2.77, 2.254]], "Ti": [[4.825, 0.667, 4.282], [7.936, 1.782, 1.188]]}}, "structure_relaxed_by_dft": {"cubic_cell_side_angstrom": 11.091, "positions_angstrom": {"Al": [[9.654, 3.728, 2.941], [3.004, 6.985, 9.31], [5.566, 10.54, 6.788], [9.822, 6.251, 1.146]], "Hf": [[5.751, 8.631, 10.529], [3.055, 8.668, 1.404], [0.092, 2.072, 7.843], [5.693, 3.836, 2.689], [7.34, 4.876, 5.097], [9.914, 9.634, 4.827], [4.842, 0.696, 0.802]], "O": [[10.058, 7.95, 0.869], [5.528, 5.24, 4.231], [10.278, 5.455, 2.639], [2.713, 6.694, 1.686], [8.226, 1.39, 10.465], [10.827, 9.426, 9.443], [0.092, 10.776, 3.659], [8.116, 5.825, 0.997], [6.066, 10.618, 10.413], [3.577, 3.092, 8.599], [10.793, 7.932, 4.027], [1.833, 3.785, 1.17], [5.996, 4.277, 6.717], [9.66, 3.746, 8.299], [0.348, 2.746, 3.073], [3.805, 7.17, 5.125], [6.859, 0.449, 1.651], [7.268, 8.722, 0.782], [1.529, 7.556, 8.599], [5.156, 5.188, 1.106], [3.238, 0.416, 10.718], [2.499, 2.421, 4.37], [0.999, 3.665, 6.956], [1.484, 5.33, 4.569], [8.491, 8.782, 5.996], [9.168, 7.791, 8.384], [4.12, 6.366, 8.088], [8.199, 4.321, 9.97], [6.999, 2.362, 8.106], [6.275, 6.728, 10.335], [5.33, 1.837, 10.153], [9.404, 1.144, 7.733], [8.58, 9.527, 3.198], [8.695, 6.272, 4.794], [9.103, 1.824, 2.809], [9.986, 0.013, 0.933], [7.189, 10.917, 7.728], [8.851, 0.305, 5.152], [6.123, 0.889, 5.828], [3.247, 9.011, 3.331], [5.703, 10.49, 3.702], [2.941, 5.46, 10.231], [3.548, 4.384, 2.979], [3.758, 0.775, 2.667], [4.083, 10.485, 5.57], [5.449, 2.39, 3.924], [0.342, 2.629, 9.832], [1.44, 1.1, 1.57], [4.196, 2.734, 1.332], [10.725, 5.51, 10.855], [7.772, 4.041, 3.347], [0.131, 1.602, 5.786], [4.817, 9.661, 1.206], [3.535, 4.425, 6.157], [1.776, 0.95, 8.222], [1.368, 9.454, 0.791], [10.235, 4.096, 4.719], [9.59, 3.235, 0.962], [5.997, 4.492, 9.194], [5.882, 8.838, 6.212], [3.739, 8.099, 10.496], [6.492, 8.626, 8.672], [4.65, 0.172, 8.137], [5.997, 8.112, 3.349], [8.17, 3.254, 6.146], [0.029, 9.425, 6.528], [10.89, 6.672, 6.49], [7.634, 5.954, 7.188], [6.85, 3.186, 1.043]], "Ta": [[8.021, 1.274, 6.437], [7.703, 4.127, 8.043], [3.408, 1.227, 9.032], [7.59, 7.908, 7.34], [4.679, 8.82, 4.567], [6.798, 0.881, 9.352], [0.819, 3.175, 5.165], [10.141, 3.854, 10.317], [6.948, 9.553, 2.408], [10.729, 9.491, 0.168], [10.58, 6.204, 4.632], [4.52, 4.57, 7.873], [11.008, 8.105, 7.797], [10.835, 0.942, 2.423], [3.417, 5.419, 4.639], [3.173, 5.053, 0.925], [6.758, 5.146, 11.048], [2.532, 2.397, 2.434]], "Ti": [[4.742, 0.784, 4.362], [8.06, 1.837, 1.182]]}}, "run_times": ["melt and quench on the learned potential PET-MAD-S 1.6 (with VASP's single points, to correct its pressure), 6 runs (99 to 100 atoms): 6,434 to 9,518 s each on 4 vCPUs (AMD EPYC).", "r²SCAN+rVV10 relaxation in VASP, 6 runs (99 to 100 atoms): 427 to 2,940 s each on 16 vCPUs (AMD EPYC, Intel Xeon).", "r²SCAN response to a field in VASP, 4 runs (99 to 100 atoms): 1,026 to 2,840 s each on 16 vCPUs (AMD EPYC).", "r²SCAN+rVV10 force constants in VASP, 4 runs (99 to 100 atoms): 469 to 1,152 s each on 16 vCPUs (AMD EPYC, Intel Xeon).", "r²SCAN+rVV10 elastic constants in VASP, 6 runs (99 to 100 atoms): 735 to 1,400 s each on 16 vCPUs (AMD EPYC, Intel Xeon).", "HSE06 levels in VASP, 4 runs (99 to 100 atoms): 281 to 456 s each on 16 vCPUs (AMD EPYC, Intel Xeon).", "r²SCAN optical spectrum in VASP, 4 runs (99 to 100 atoms): 683 to 1,558 s each on 16 vCPUs (AMD EPYC, Intel Xeon)."]}